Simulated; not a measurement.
{"formula": "Cs3Y(PO4)2", "space_group": "P2_1", "property": "electric field gradients and quadrupole couplings", "method": {"name": "r²SCAN", "program": "dft", "known_error": "In our tests on 74 crystals, 83 quadrupole couplings of various elements lay typically 10% from the measured ones, and within 25% four times in five, though small ones can be far off."}, "notes": ["The gradients are for atoms at rest. Vzz is the tensor's principal value of largest size. A coupling is the size of eQVzz/h, for the isotope's tabulated quadrupole moment Q (Stone, IAEA, INDC(NDS)-0833, 2021). A site's number counts its element's sites in the structure's order.", "The remaining notes are on the crystal's structure and ground state.", "The gap in r²SCAN is typically 20 to 30% too narrow, by our tests."], "caution": "Some of these results are doubtful; see the notes after them.", "structure": {"cell": {"a": 10.253, "b": 10.378, "c": 10.591, "beta": 107.64}, "sites": [["Cs", "2a", 0.0099, 0, 0.2952], ["Cs", "2a", 0.0315, 0.35, 0.1659], ["Cs", "2a", 0.2728, 0.0624, 0.0662], ["Cs", "2a", 0.2811, 0.4776, 0.5184], ["Cs", "2a", 0.332, 0.5965, 0.9572], ["Cs", "2a", 0.4768, 0.8974, 0.7207], ["Y", "2a", 0.1587, 0.1453, 0.6628], ["Y", "2a", 0.3428, 0.79, 0.3361], ["P", "2a", 0.0978, 0.6704, 0.1491], ["P", "2a", 0.1334, 0.7984, 0.5762], ["P", "2a", 0.3627, 0.1351, 0.4261], ["P", "2a", 0.3991, 0.2735, 0.8464], ["O", "2a", 0.0119, 0.2486, 0.4992], ["O", "2a", 0.0228, 0.1529, 0.7928], ["O", "2a", 0.0565, 0.616, 0.0089], ["O", "2a", 0.1149, 0.9369, 0.6248], ["O", "2a", 0.1422, 0.8146, 0.1547], ["O", "2a", 0.201, 0.7119, 0.6939], ["O", "2a", 0.2185, 0.8039, 0.4783], ["O", "2a", 0.2282, 0.6024, 0.2411], ["O", "2a", 0.2672, 0.3391, 0.7559], ["O", "2a", 0.2795, 0.1238, 0.5238], ["O", "2a", 0.2908, 0.2207, 0.3088], ["O", "2a", 0.3634, 0.1266, 0.8314], ["O", "2a", 0.3854, 0.9982, 0.3764], ["O", "2a", 0.434, 0.3152, 0.9904], ["O", "2a", 0.4785, 0.8002, 0.2072], ["O", "2a", 0.4942, 0.6908, 0.4988]], "relaxed_in": "r²SCAN", "starting_structure": "a measured one from the Crystallography Open Database"}, "values": {"sites": {"Cs1": {"Vzz_1e21_V_per_m2": -8.05, "asymmetry": 0.92, "isotope": "133Cs", "quadrupole_coupling_size_MHz": 0.667, "highest_NQR_line_MHz": 0.13}, "Cs2": {"Vzz_1e21_V_per_m2": -5.63, "asymmetry": 0.58, "isotope": "133Cs", "quadrupole_coupling_size_MHz": 0.467, "highest_NQR_line_MHz": 0.097}, "Cs3": {"Vzz_1e21_V_per_m2": -9.79, "asymmetry": 0.15, "isotope": "133Cs", "quadrupole_coupling_size_MHz": 0.812, "highest_NQR_line_MHz": 0.174}, "Cs4": {"Vzz_1e21_V_per_m2": -10.3, "asymmetry": 0.61, "isotope": "133Cs", "quadrupole_coupling_size_MHz": 0.852, "highest_NQR_line_MHz": 0.176}, "Cs5": {"Vzz_1e21_V_per_m2": 3.57, "asymmetry": 0.71, "isotope": "133Cs", "quadrupole_coupling_size_MHz": 0.296, "highest_NQR_line_MHz": 0.06}, "Cs6": {"Vzz_1e21_V_per_m2": 8.89, "asymmetry": 0.68, "isotope": "133Cs", "quadrupole_coupling_size_MHz": 0.737, "highest_NQR_line_MHz": 0.15}, "Y1": {"Vzz_1e21_V_per_m2": -3.72, "asymmetry": 0.59}, "Y2": {"Vzz_1e21_V_per_m2": -1.99, "asymmetry": 0.6}, "P1": {"Vzz_1e21_V_per_m2": -2.03, "asymmetry": 0.42}, "P2": {"Vzz_1e21_V_per_m2": -2.13, "asymmetry": 0.22}, "P3": {"Vzz_1e21_V_per_m2": -2.03, "asymmetry": 0.44}, "P4": {"Vzz_1e21_V_per_m2": -2.35, "asymmetry": 0.37}, "O1": {"Vzz_1e21_V_per_m2": 8.16, "asymmetry": 0.15, "Vzz_axis": "towards a neighbouring P", "isotope": "17O", "quadrupole_coupling_size_MHz": 5.05, "highest_NQR_line_MHz": 1.51}, "O2": {"Vzz_1e21_V_per_m2": 8.47, "asymmetry": 0.13, "Vzz_axis": "towards a neighbouring P", "isotope": "17O", "quadrupole_coupling_size_MHz": 5.24, "highest_NQR_line_MHz": 1.57}, "O3": {"Vzz_1e21_V_per_m2": 7.91, "asymmetry": 0.16, "Vzz_axis": "towards a neighbouring P", "isotope": "17O", "quadrupole_coupling_size_MHz": 4.89, "highest_NQR_line_MHz": 1.46}, "O4": {"Vzz_1e21_V_per_m2": 8.57, "asymmetry": 0.16, "Vzz_axis": "towards a neighbouring P", "isotope": "17O", "quadrupole_coupling_size_MHz": 5.3, "highest_NQR_line_MHz": 1.58}, "O5": {"Vzz_1e21_V_per_m2": 7.85, "asymmetry": 0.19, "Vzz_axis": "towards a neighbouring P", "isotope": "17O", "quadrupole_coupling_size_MHz": 4.86, "highest_NQR_line_MHz": 1.45}, "O6": {"Vzz_1e21_V_per_m2": 7.7, "asymmetry": 0.02, "Vzz_axis": "towards a neighbouring P", "isotope": "17O", "quadrupole_coupling_size_MHz": 4.76, "highest_NQR_line_MHz": 1.43}, "O7": {"Vzz_1e21_V_per_m2": 8.79, "asymmetry": 0.02, "Vzz_axis": "towards a neighbouring P", "isotope": "17O", "quadrupole_coupling_size_MHz": 5.44, "highest_NQR_line_MHz": 1.63}, "O8": {"Vzz_1e21_V_per_m2": 7.84, "asymmetry": 0.15, "Vzz_axis": "towards a neighbouring P", "isotope": "17O", "quadrupole_coupling_size_MHz": 4.85, "highest_NQR_line_MHz": 1.45}, "O9": {"Vzz_1e21_V_per_m2": 7.8, "asymmetry": 0.27, "Vzz_axis": "towards a neighbouring P", "isotope": "17O", "quadrupole_coupling_size_MHz": 4.83, "highest_NQR_line_MHz": 1.43}, "O10": {"Vzz_1e21_V_per_m2": 8.39, "asymmetry": 0.07, "Vzz_axis": "towards a neighbouring P", "isotope": "17O", "quadrupole_coupling_size_MHz": 5.19, "highest_NQR_line_MHz": 1.56}, "O11": {"Vzz_1e21_V_per_m2": 7.76, "asymmetry": 0.1, "Vzz_axis": "towards a neighbouring P", "isotope": "17O", "quadrupole_coupling_size_MHz": 4.8, "highest_NQR_line_MHz": 1.44}, "O12": {"Vzz_1e21_V_per_m2": 7.86, "asymmetry": 0.23, "Vzz_axis": "towards a neighbouring P", "isotope": "17O", "quadrupole_coupling_size_MHz": 4.87, "highest_NQR_line_MHz": 1.45}, "O13": {"Vzz_1e21_V_per_m2": 8.37, "asymmetry": 0.22, "Vzz_axis": "towards a neighbouring P", "isotope": "17O", "quadrupole_coupling_size_MHz": 5.18, "highest_NQR_line_MHz": 1.54}, "O14": {"Vzz_1e21_V_per_m2": 7.62, "asymmetry": 0.15, "Vzz_axis": "towards a neighbouring P", "isotope": "17O", "quadrupole_coupling_size_MHz": 4.71, "highest_NQR_line_MHz": 1.41}, "O15": {"Vzz_1e21_V_per_m2": 8.47, "asymmetry": 0.13, "Vzz_axis": "towards a neighbouring P", "isotope": "17O", "quadrupole_coupling_size_MHz": 5.24, "highest_NQR_line_MHz": 1.57}, "O16": {"Vzz_1e21_V_per_m2": 8.28, "asymmetry": 0.19, "Vzz_axis": "towards a neighbouring P", "isotope": "17O", "quadrupole_coupling_size_MHz": 5.13, "highest_NQR_line_MHz": 1.53}}}, "ground_state": {"method": "r²SCAN", "program": "dft", "energy_above_hull_meV_per_atom": 0, "magnetic_order": "none"}, "notes_on_the_results": {"notes": ["By Löwdin's projections, O15's p orbital along the axis of Vzz holds 1.55 electrons, and the two across it 1.77 each on average; O4's p orbital along the axis of Vzz holds 1.55 electrons, and the two across it 1.77 each on average; O7's p orbital along the axis of Vzz holds 1.55 electrons, and the two across it 1.77 each on average. These counts move charge from anions to cations, so they compare only between sites with like neighbours, and to about 0.03 electron. In our tests such counts followed large changes of a gradient, but not always those of about 10%.", "Where the asymmetry is near 1, Vzz's sign and axis say little."]}, "run_times": {"this_property": ["r²SCAN single point with electric field gradients (56 atoms, 36 k-points): 43 s on 16 vCPUs (AMD EPYC).", "r²SCAN single point (56 atoms, 36 k-points): 76 s on 16 vCPUs (AMD EPYC).", "Together these used 32 vCPU-minutes."]}}